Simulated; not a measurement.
{"formula": "Ba0.5Sr1.5ZnWO6", "space_group": "Fm-3m", "property": "random alloy", "of": {"alloy": "(Ba1-xSrx)2ZnWO6", "x": 0.75}, "method": {"name": "r²SCAN on a special quasirandom cell of 120 atoms, at 0 K and without the entropy of mixing; the gap is HSE06's without spin–orbit coupling, self-consistent on one k-point, plus what a dense mesh adds in the end members, and with degenerate band edges averaged", "program": "The DFT code, and icet 4.0 for the arrangement"}, "notes": ["The gap with spin–orbit coupling is HSE06's, less the 0.03 eV that the coupling takes from the end members' gaps in r²SCAN, in proportion.", "In our tests two codes' mixing energies differed by up to 1.3 meV per atom, which here would be 0.03 eV in the interaction parameter.", "The distances are means over each shared site's 12 nearest atoms in the structure that is given, and leave out any bond that the cell has formed since.", "Coordinates of k are in the reciprocal axes of the conventional cell."], "caution": "Some of these results are doubtful; see the notes after them.", "values": {"band_gap_eV": 4.6, "band_gap_with_spin_orbit_eV": 4.57, "gap_type": "indirect", "valence_top_at": "near k = (0.44, 0.44, 0.05)", "conduction_bottom_at": "X", "least_direct_gap_eV": 4.67, "gaps_to_the_conduction_edge_at_other_points_eV": {"Γ": 4.82, "L": 4.95}, "bowing_at_this_x_eV": null, "end_members_gaps_in_this_structure_eV": {"Ba2ZnWO6": 4.51, "Sr2ZnWO6": 4.5}, "mixing_energy_meV_per_atom": -1.9, "interaction_parameter_eV_per_shared_site": -0.051, "formation_energy_eV_per_atom": -2.701, "density_g_per_cm3": 7.11, "volume_Å3_per_atom": 12.74, "volume_above_vegards_law_percent": -0.1, "mean_lengths_of_the_given_structures_bonds_Å": {"Ba–O": 2.86, "Sr–O": 2.82}}, "structure": {"cell": {"a": 7.987}, "sites": [[{"Ba": 0.25, "Sr": 0.75}, "8c", 0.25, 0.25, 0.25], ["Zn", "4a", 0, 0, 0], ["W", "4b", 0.5, 0.5, 0.5], ["O", "24e", 0.261, 0, 0]], "relaxed_in": "r²SCAN", "starting_structure": "one between the relaxed Ba2ZnWO6 and Sr2ZnWO6, both begun in the structure of Ba2ZnWO6, which is a calculated one from the Materials Project"}, "ground_state": {"method": "r²SCAN", "program": "dft", "energy_above_hull_meV_per_atom": 7}, "notes_on_the_results": {"notes": ["The cell didn't keep the structure that is given, since the atoms of one kind of site moved 0.25 Å together, so its values are those of a distorted form.", "The bowing has no value, since the cell left the end members' symmetry. Taken as they stand, the gaps would give −0.47 eV.", "By a learned potential, Sr2ZnWO6 would distort in this structure and gain 12 meV per atom. Its energy and volume leave that out, while the alloy's cell was free to distort, so the mixing energy may be too low, and the departure from Vegard's law may be the distortion's.", "Among measured and predicted phases the hull is of Sr2ZnWO6 (P2_1/c) and Ba2ZnWO6 (Fm-3m), and lies 9 meV per atom below the end members in this structure, from which the mixing energy is taken.", "The structure is the supercell's average, in Ba2ZnWO6's symmetry, and the atoms lie up to 0.34 Å from its sites. A learned potential took the relaxation's first steps, and DFT finished it.", "The formation energy is relative to bcc Ba, fcc Sr (ferromagnetic in r²SCAN, unlike the real metal; the moments lower that metal by about 8 meV per Sr atom), hcp Zn, bcc W and O₂ molecules."], "on_the_method": {"known_error": "In our tests on 35 oxides of early transition metals to which it gave over 4 eV, HSE06's gap was always wider than the measured one, mostly an edge of absorption, by 1.0 eV on average."}}, "run_times": {"this_property": ["r²SCAN single point, 3 runs (10 atoms): from 6 s (7×7×7 k-mesh) to 7 s (4×4×4 k-mesh) on 4 vCPUs, summing to 20 s.", "r²SCAN relaxation (10 atoms, 4×4×4 k-mesh, 4 steps): 5 s on 4 vCPUs (Intel Xeon 6975P-C).", "r²SCAN single point with band energies, 3 runs (10 atoms, 4×4×4 k-mesh): from 6 s (bands at 17 k-points) to 10 s (bands at 34 k-points) on 4 vCPUs (AMD EPYC), summing to 24 s.", "r²SCAN+SOC single point with band energies (10 atoms, 4×4×4 k-mesh, bands at 8 k-points): 14 s on 4 vCPUs (AMD EPYC).", "The learned potential PET-MAD, first guess at the structure, which DFT may not use (10 atoms): 11 s on 4 vCPUs (AMD EPYC).", "r²SCAN single point, 4 runs (10 atoms): from 7 s (4×4×4 k-mesh, spin-polarised) to 13 s (7×7×7 k-mesh) on 4 vCPUs (Intel Xeon), summing to 43 s.", "r²SCAN relaxation (10 atoms, 4×4×4 k-mesh, 4 steps): 8 s on 4 vCPUs (Intel Xeon).", "r²SCAN relaxation (120 atoms, 2×2×2 k-mesh, 5 steps): 2.0 min on 16 vCPUs (Intel Xeon).", "r²SCAN single point with band energies, 4 runs (10 atoms): from 6 s (12 k-points, bands at 4 k-points) to 14 s (4×4×4 k-mesh, bands at 34 k-points) on 4 vCPUs (Intel Xeon), summing to 36 s.", "r²SCAN single point with band energies (120 atoms, 1 k-point, bands at 20 k-points): 2.5 min on 16 vCPUs (Intel Xeon).", "The learned potential PET-MAD, relaxations of the shaken end members, with the choice of their supercell (120 atoms): 95 s on 4 vCPUs (Intel Xeon).", "HSE06 single point with band energies, 4 runs (10 atoms, bands at 4 k-points): from 13 s (4×4×4 k-mesh) to 23 s (12 k-points) on 16 vCPUs (Intel Xeon), summing to 68 s.", "icet and the learned potential PET-MAD, search for a special quasirandom structure, and its relaxation to start DFT from (120 atoms): 2.0 min on 4 vCPUs (Intel Xeon).", "r²SCAN+SOC single point with band energies, 2 runs (10 atoms, 12 k-points, bands at 4 k-points): 13 s each on 4 vCPUs (Intel Xeon).", "HSE06 single point with unfolded bands (120 atoms, 1 k-point, bands at 4 k-points): 57 min on 16 vCPUs (Intel Xeon).", "Together these used 17 vCPU-hours.", "Of these, the runs added for a random alloy's supercell (methods run: r²SCAN, a learned potential, HSE06, r²SCAN+SOC) used 17 vCPU-hours.", "A calculation may also rest on runs that weren't added for it.", "Its runs, timed or not, include those on its pure end members."]}}